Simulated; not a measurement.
{"formula": "YSc2Ag2", "space_group": "P4/mbm", "property": "Bader charges", "method": {"name": "r²SCAN, with Bader's analysis of the density", "program": "our DFT code", "known_error": "In our tests on over 100 crystals, our DFT code's and VASP's mean charges of an element differed by 0.01 e in the median, and by about 0.3 e at most, in perchlorates, where our DFT code's match a calculation with all the electrons."}, "notes": ["A Bader charge is not an oxidation state: in a salt it's usually smaller, and in an alloy it also counts how the atoms share the space.", "Our own script averages the atoms' charges, and gives any maximum of the density on a bond between two like atoms of a non-metal or metalloid to those atoms.", "Electrons between the atoms, as in an electride, count as an atom's unless the density has a maximum there."], "caution": "The crystal's structure or ground state is in some doubt; see the notes after the results.", "values": {"mean_charges_e": {"Y": 0.99, "Sc": 1.39, "Ag": -1.88}, "mean_basin_volumes_Å3": {"Y": 22.6, "Sc": 14.1, "Ag": 31.9}}, "structure": {"cell": {"a": 8.034, "c": 3.545}, "sites": [["Y", "2a", 0, 0, 0], ["Sc", "4h", 0.1619, 0.6619, 0.5], ["Ag", "4g", 0.371, 0.871, 0]], "relaxed_in": "r²SCAN", "starting_structure": "a calculated one from the Alexandria database"}, "ground_state": {"method": "r²SCAN", "program": "our DFT code", "energy_above_hull_meV_per_atom": 93, "magnetic_order": "ferromagnetic", "kind_of_order_is_decided_in_this_method": false}, "notes_on_the_results": {"notes": ["The remaining notes are on the crystal's structure and ground state.", "The magnetic order is undecided, since a rougher run with opposed spins, which are slight within the atomic spheres, ended near or below parallel spins and wasn't followed up. DFT often gives a metal weak moments that the real one lacks, so this one's may not be real."]}, "run_times": {"this_property": ["Our DFT code, r²SCAN single point with Bader charges (10 atoms, 400 k-points, spin-polarised): 42 s on 16 vCPUs (Intel Xeon)."]}}